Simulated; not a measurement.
{"formula": "AcPd2F8", "space_group": "Immm", "property": "orbital make-up of the electronic states", "method": {"name": "r²SCAN, with Löwdin's projections of the states", "program": "our DFT code", "known_error": "In our tests on 61 crystals, our DFT code and VASP agreed within 0.05 eV on a centre and 1 point on a share nine times in ten, but another choice of orbitals often changes a share by 10 to 60% of itself, and typically moves a centre by 0.1 eV, or by 0.3 for an early metal's d and 0.7 for a metal's p."}, "notes": ["Our DFT code projects the states on free atoms' orbitals, made orthogonal by Löwdin's method, and our own script averages over energy, so counts and shares are approximate.", "A shell's centre is the mean energy of the middle 80% of its filled states, over all its element's atoms, and its marks are the means around their 10% and 90% points. Its count includes its share of the bonds, so a formally empty shell has one too.", "What a shell has below the lowest energy that is counted, as in the 2s bands of N, O and F, is left out, so its count can be short.", "Energies are from the Fermi level, and states are counted down to −12 eV. A shell may have gaps between its marks, so its centre is a mean and needn't be a level. Weight in a distant band can pull a mark far out, and the centre too.", "Densities of states are of both spins, and are converged to about 5%, except beside narrow peaks and in dips. Those at the Fermi level are averaged over about 0.1 eV, so beside a steep edge they take in its tail.", "The rest of the states lies in shells that aren't named, such as most elements' outer s, or in no orbital, as between the atoms. Most metals' empty p shells aren't projected on, so their neighbours' counts and shares take in part of that weight.", "The d shell of Ac is wide enough to take in part of the neighbours' states, so its weight in the filled states and at the Fermi level can be too high.", "The f shell of Ac is empty in the free atom, so its count is mixed in from other states, and its weight in the filled states and at the Fermi level depends much on the projection.", "The values leave out spin–orbit coupling."], "caution": "The crystal's structure or ground state is in some doubt; see the notes after the results.", "structure": {"cell": {"a": 4.106, "b": 8.086, "c": 9.743}, "sites": [["Pd", "4i", 0, 0, 0.3689], ["Ac", "2b", 0, 0.5, 0.5], ["F", "4i", 0, 0, 0.1436], ["F", "4j", 0.5, 0, 0.3568], ["F", "8l", 0, 0.2386, 0.3636]], "relaxed_in": "r²SCAN", "starting_structure": "a calculated one from the Alexandria database"}, "values": {"filled_shells": {"Pd 4d": {"electrons_per_atom": 8.1, "centre_eV": -3.03, "lower_mark_eV": -6.1, "upper_mark_eV": -1.0}, "Ac 6d": {"electrons_per_atom": 0.8, "centre_eV": -4.76, "lower_mark_eV": -6.2, "upper_mark_eV": -2.7}, "Ac 5f": {"electrons_per_atom": 0.4, "centre_eV": -4.16, "lower_mark_eV": -5.7, "upper_mark_eV": -2.2}, "F 2p": {"electrons_per_atom": 5.5, "centre_eV": -4.08, "lower_mark_eV": -6.0, "upper_mark_eV": -2.2}}, "states_at_the_fermi_level_per_eV_per_atom": 0.17, "mean_states_per_eV_per_atom_in_ranges_from_the_fermi_level": {"−1.5 to 0 eV": 0.46, "−0.3 to 0 eV": 0.13, "0 to 0.3 eV": 0.15, "0 to 1.5 eV": 0.21}, "shares_at_the_fermi_level_percent": {"Pd 4d": 64, "F 2p": 23, "the rest": 12}, "states_at_the_fermi_level_per_eV_per_atom_of_its_element": {"Pd 4d": 0.61, "Ac 6d": 0.006, "Ac 5f": 0.007, "F 2p": 0.055}}, "ground_state": {"method": "r²SCAN", "program": "our DFT code", "energy_above_hull_meV_per_atom": 84, "magnetic_order": "none"}, "notes_on_the_results": {"notes": ["Within 1.5 eV of the Fermi level the density of states, per eV and atom and averaged over about 0.1 eV, is highest (1.56) at −1.10 eV. It stays above half of that from −1.43 to −0.98 eV. Within 1.5 eV of the Fermi level it is lowest (0.059) at −0.35 eV.", "The remaining notes are on the crystal's structure and ground state.", "The crystal's relaxation began in space group P-1 with 11 atoms in the primitive cell, and ended within 0.03 Å of the higher symmetry of space group Immm.", "In our runs, under 1% of the halogen-rich crystals that began from a measured structure were metals without moments. So the real crystal may distort, split its valences or take moments, and have a gap, though HSE06 seldom opened one in such a metal's own structure."]}, "run_times": {"this_property": ["Our DFT code, r²SCAN single point with density of states (11 atoms, 9×9×9 k-mesh, 17×17×17 k-mesh for the density of states): 63 s on 16 vCPUs (Intel Xeon)."]}}